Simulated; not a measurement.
{"material": "amorphous P₀.₇Al₀.₃O₂.₂ on GaN", "family": "amorphous insulators on GaN and silicon carbide", "design": {"channel": "GaN", "host": "P", "guest": "Al", "share": 0.3, "nitrogen": 0}, "what": "one periodic stack of amorphous P₀.₇Al₀.₃O₂.₂ and GaN(0001), with two interfaces", "formula": "Al11Ga120H18N120O88P25", "method": "Quenched from the melt with the learned potential PET-MAD, and partly relaxed in r²SCAN with the channel's inner planes held. The barriers use this stack's line-up, HSE06 edges for the channel, and dielectric-dependent PBE0 edges for the vibrating glass. The channel is two mirrored halves, whose backs are capped with hydrogen and face each other across a gap.", "check_against_measurements": {"summary": "Barriers for holes were compared with 18 photoemission values from three groups, mostly of simple oxides on GaN. A change of insulator within one group's values was 0.63 eV off, against 1.03 eV for predicting no change, but among the metal oxides alone it was hardly better than predicting no change. Barriers for electrons failed the same check (1.6 eV off, no better than no change), and oxynitrides, the interface's own dipole and the other properties are unchecked.", "properties": {"barrier for holes": {"bar": "missed, with an error in a change of 0.63 eV, where 0.5 was allowed and predicting no change gives 1.03", "least_change_taken_as_resolved": "0.65 eV"}}, "failed": {"barrier for electrons": "an error in a change of 1.63 eV, against a bar of 0.50 and 1.60 for predicting no change"}}, "known_limit": "Against 12 measured cases on GaN and SiC, ten of this method's conduction edges were within about 0.8 eV, as often high as low. MgO's was about 3 eV too low, and that of an oxide of Al and Ti 1.5 eV too high. So a change in the barrier for electrons between insulators was no better than predicting none.", "caveats": ["By our own rule, a cell is partly crystallised if its cations' strongest Bragg peak is over half a perfect crystal's. Glassy ones have 0.15 to 0.4 of it, and some lie between.", "The hybrid's gaps of these glasses can miss those of real films by about 2 eV either way. Silica's is 9.9 eV against a measured 8.9 (Afanas'ev and Stesmans, 2000), and MgO's barriers on GaN are 2.3 eV for holes and 0.1 for electrons, against a measured 1.2 and 2.8 (Supardan and colleagues, 2019)."], "quench_ps": 13.8, "partly_crystallised": false, "strongest_bragg_peak_of_the_cations": 0.291, "barriers_ev": {"electrons": 4.174, "holes": 1.816}, "r2scan_gap_at_one_k_point_ev": 1.866, "largest_force_left_ev_angstrom": 0.136, "structure_from_learned_potential": {"lattice_angstrom": [[9.567, 5.524, 0.0], [-9.567, 5.524, 0.0], [0.0, 0.0, 46.837]], "sites_fractional": [["Ga", 0.0016, 0.4957, 0.5983], ["Ga", 0.1713, 0.8387, 0.602], ["Ga", 0.9954, 0.9921, 0.6009], ["Ga", 0.158, 0.3231, 0.5961], ["Ga", 0.3319, 0.6649, 0.5991], ["Ga", 0.3319, 0.1638, 0.5979], ["Ga", 0.4978, 0.4982, 0.5995], ["Ga", 0.6611, 0.8305, 0.6003], ["Ga", 0.4969, 0.9915, 0.5961], ["Ga", 0.6733, 0.3285, 0.5982], ["Ga", 0.8238, 0.6557, 0.6007], ["Ga", 0.8264, 0.1559, 0.5948], ["N", 0.1661, 0.669, 0.5868], ["N", 0.3324, 0.9984, 0.5847], ["N", 0.1615, 0.158, 0.5849], ["N", 0.3277, 0.4938, 0.5863], ["N", 0.4974, 0.8258, 0.5833], ["N", 0.5034, 0.3318, 0.5868], ["N", 0.6642, 0.6653, 0.586], ["N", 0.8314, 0.9902, 0.585], ["N", 0.6602, 0.1593, 0.5831], ["N", 0.8366, 0.4983, 0.5852], ["N", 0.9968, 0.824, 0.5877], ["N", 0.9929, 0.3272, 0.5835], ["Ga", 0.1671, 0.6683, 0.5444], ["Ga", 0.3327, 0.9991, 0.5434], ["Ga", 0.1652, 0.1644, 0.5434], ["Ga", 0.3333, 0.5001, 0.5439], ["Ga", 0.5004, 0.8323, 0.5428], ["Ga", 0.5008, 0.3333, 0.5441], ["Ga", 0.667, 0.6674, 0.5442], ["Ga", 0.8332, 0.9973, 0.5435], ["Ga", 0.6653, 0.1659, 0.5424], ["Ga", 0.8342, 0.5005, 0.5436], ["Ga", 0.9998, 0.8316, 0.545], ["Ga", 0.9989, 0.3332, 0.5425], ["N", 0.0, 0.5, 0.5299], ["N", 0.1667, 0.8333, 0.5299], ["N", 0.0, 0.0, 0.5299], ["N", 0.1667, 0.3333, 0.5299], ["N", 0.3333, 0.6667, 0.5299], ["N", 0.3333, 0.1667, 0.5299], ["N", 0.5, 0.5, 0.5299], ["N", 0.6667, 0.8333, 0.5299], ["N", 0.5, 0.0, 0.5299], ["N", 0.6667, 0.3333, 0.5299], ["N", 0.8333, 0.6667, 0.5299], ["N", 0.8333, 0.1667, 0.5299], ["Ga", 0.0, 0.5, 0.4881], ["Ga", 0.1667, 0.8333, 0.4881], ["Ga", 0.0, 0.0, 0.4881], ["Ga", 0.1667, 0.3333, 0.4881], ["Ga", 0.3333, 0.6667, 0.4881], ["Ga", 0.3333, 0.1667, 0.4881], ["Ga", 0.5, 0.5, 0.4881], ["Ga", 0.6667, 0.8333, 0.4881], ["Ga", 0.5, 0.0, 0.4881], ["Ga", 0.6667, 0.3333, 0.4881], ["Ga", 0.8333, 0.6667, 0.4881], ["Ga", 0.8333, 0.1667, 0.4881], ["N", 0.1667, 0.6667, 0.4745], ["N", 0.3333, 1.0, 0.4745], ["N", 0.1667, 0.1667, 0.4745], ["N", 0.3333, 0.5, 0.4745], ["N", 0.5, 0.8333, 0.4745], ["N", 0.5, 0.3333, 0.4745], ["N", 0.6667, 0.6667, 0.4745], ["N", 0.8333, 1.0, 0.4745], ["N", 0.6667, 0.1667, 0.4745], ["N", 0.8333, 0.5, 0.4745], ["N", 0.0, 0.8333, 0.4745], ["N", 1.0, 0.3333, 0.4745], ["Ga", 0.1667, 0.6667, 0.4327], ["Ga", 0.3333, 1.0, 0.4327], ["Ga", 0.1667, 0.1667, 0.4327], ["Ga", 0.3333, 0.5, 0.4327], ["Ga", 0.5, 0.8333, 0.4327], ["Ga", 0.5, 0.3333, 0.4327], ["Ga", 0.6667, 0.6667, 0.4327], ["Ga", 0.8333, 1.0, 0.4327], ["Ga", 0.6667, 0.1667, 0.4327], ["Ga", 0.8333, 0.5, 0.4327], ["Ga", 0.0, 0.8333, 0.4327], ["Ga", 1.0, 0.3333, 0.4327], ["N", 0.0, 0.5, 0.419], ["N", 0.1667, 0.8333, 0.419], ["N", 0.0, 0.0, 0.419], ["N", 0.1667, 0.3333, 0.419], ["N", 0.3333, 0.6667, 0.419], ["N", 0.3333, 0.1667, 0.419], ["N", 0.5, 0.5, 0.419], ["N", 0.6667, 0.8333, 0.419], ["N", 0.5, 0.0, 0.419], ["N", 0.6667, 0.3333, 0.419], ["N", 0.8333, 0.6667, 0.419], ["N", 0.8333, 0.1667, 0.419], ["Ga", 0.0, 0.5, 0.3772], ["Ga", 0.1667, 0.8333, 0.3772], ["Ga", 0.0, 0.0, 0.3772], ["Ga", 0.1667, 0.3333, 0.3772], ["Ga", 0.3333, 0.6667, 0.3772], ["Ga", 0.3333, 0.1667, 0.3772], ["Ga", 0.5, 0.5, 0.3772], ["Ga", 0.6667, 0.8333, 0.3772], ["Ga", 0.5, 0.0, 0.3772], ["Ga", 0.6667, 0.3333, 0.3772], ["Ga", 0.8333, 0.6667, 0.3772], ["Ga", 0.8333, 0.1667, 0.3772], ["N", 0.1667, 0.6667, 0.3636], ["N", 0.3333, 1.0, 0.3636], ["N", 0.1667, 0.1667, 0.3636], ["N", 0.3333, 0.5, 0.3636], ["N", 0.5, 0.8333, 0.3636], ["N", 0.5, 0.3333, 0.3636], ["N", 0.6667, 0.6667, 0.3636], ["N", 0.8333, 1.0, 0.3636], ["N", 0.6667, 0.1667, 0.3636], ["N", 0.8333, 0.5, 0.3636], ["N", 0.0, 0.8333, 0.3636], ["N", 1.0, 0.3333, 0.3636], ["H", 0.3333, 1.0, 0.3418], ["H", 0.1667, 0.1667, 0.3418], ["H", 0.3333, 0.5, 0.3418], ["H", 0.5, 0.8333, 0.3418], ["H", 0.6667, 0.6667, 0.3418], ["H", 0.6667, 0.1667, 0.3418], ["H", 0.8333, 0.5, 0.3418], ["H", 0.0, 0.8333, 0.3418], ["H", 1.0, 0.3333, 0.3418], ["Ga", 0.0069, 0.5065, 0.0006], ["Ga", 0.1714, 0.8395, 0.0012], ["Ga", 0.0027, 0.0055, 0.9991], ["Ga", 0.1794, 0.3419, 0.9964], ["Ga", 0.3342, 0.6732, 0.0022], ["Ga", 0.3395, 0.1779, 0.9987], ["Ga", 0.4897, 0.4918, 0.0017], ["Ga", 0.6671, 0.8389, 0.999], ["Ga", 0.5023, 0.0061, 0.0016], ["Ga", 0.67, 0.3403, 0.0024], ["Ga", 0.8334, 0.6681, 0.001], ["Ga", 0.8384, 0.1729, 0.0006], ["N", 0.1684, 0.673, 0.0154], ["N", 0.336, 0.0064, 0.0139], ["N", 0.1688, 0.1707, 0.0121], ["N", 0.3311, 0.5076, 0.0149], ["N", 0.5024, 0.8379, 0.0141], ["N", 0.5025, 0.3336, 0.0159], ["N", 0.6618, 0.667, 0.0118], ["N", 0.8362, 0.0022, 0.0132], ["N", 0.6708, 0.1733, 0.0143], ["N", 0.8397, 0.5051, 0.0142], ["N", 0.001, 0.8378, 0.0124], ["N", 0.005, 0.3384, 0.013], ["Ga", 0.1667, 0.6671, 0.0562], ["Ga", 0.3339, 0.0012, 0.0554], ["Ga", 0.1674, 0.168, 0.0544], ["Ga", 0.3318, 0.5001, 0.0558], ["Ga", 0.5004, 0.8337, 0.0557], ["Ga", 0.4997, 0.3324, 0.0565], ["Ga", 0.6653, 0.6667, 0.0548], ["Ga", 0.834, 0.0003, 0.0551], ["Ga", 0.6675, 0.1677, 0.0557], ["Ga", 0.8348, 0.5005, 0.0558], ["Ga", 0.0006, 0.8344, 0.0551], ["Ga", 0.0013, 0.3343, 0.0547], ["N", 0.0, 0.5, 0.0691], ["N", 0.1667, 0.8333, 0.0691], ["N", 0.0, 0.0, 0.0691], ["N", 0.1667, 0.3333, 0.0691], ["N", 0.3333, 0.6667, 0.0691], ["N", 0.3333, 0.1667, 0.0691], ["N", 0.5, 0.5, 0.0691], ["N", 0.6667, 0.8333, 0.0691], ["N", 0.5, 0.0, 0.0691], ["N", 0.6667, 0.3333, 0.0691], ["N", 0.8333, 0.6667, 0.0691], ["N", 0.8333, 0.1667, 0.0691], ["Ga", 0.0, 0.5, 0.1109], ["Ga", 0.1667, 0.8333, 0.1109], ["Ga", 0.0, 0.0, 0.1109], ["Ga", 0.1667, 0.3333, 0.1109], ["Ga", 0.3333, 0.6667, 0.1109], ["Ga", 0.3333, 0.1667, 0.1109], ["Ga", 0.5, 0.5, 0.1109], ["Ga", 0.6667, 0.8333, 0.1109], ["Ga", 0.5, 0.0, 0.1109], ["Ga", 0.6667, 0.3333, 0.1109], ["Ga", 0.8333, 0.6667, 0.1109], ["Ga", 0.8333, 0.1667, 0.1109], ["N", 0.1667, 0.6667, 0.1246], ["N", 0.3333, 1.0, 0.1246], ["N", 0.1667, 0.1667, 0.1246], ["N", 0.3333, 0.5, 0.1246], ["N", 0.5, 0.8333, 0.1246], ["N", 0.5, 0.3333, 0.1246], ["N", 0.6667, 0.6667, 0.1246], ["N", 0.8333, 1.0, 0.1246], ["N", 0.6667, 0.1667, 0.1246], ["N", 0.8333, 0.5, 0.1246], ["N", 0.0, 0.8333, 0.1246], ["N", 1.0, 0.3333, 0.1246], ["Ga", 0.1667, 0.6667, 0.1664], ["Ga", 0.3333, 1.0, 0.1664], ["Ga", 0.1667, 0.1667, 0.1664], ["Ga", 0.3333, 0.5, 0.1664], ["Ga", 0.5, 0.8333, 0.1664], ["Ga", 0.5, 0.3333, 0.1664], ["Ga", 0.6667, 0.6667, 0.1664], ["Ga", 0.8333, 1.0, 0.1664], ["Ga", 0.6667, 0.1667, 0.1664], ["Ga", 0.8333, 0.5, 0.1664], ["Ga", 0.0, 0.8333, 0.1664], ["Ga", 1.0, 0.3333, 0.1664], ["N", 0.0, 0.5, 0.18], ["N", 0.1667, 0.8333, 0.18], ["N", 0.0, 0.0, 0.18], ["N", 0.1667, 0.3333, 0.18], ["N", 0.3333, 0.6667, 0.18], ["N", 0.3333, 0.1667, 0.18], ["N", 0.5, 0.5, 0.18], ["N", 0.6667, 0.8333, 0.18], ["N", 0.5, 0.0, 0.18], ["N", 0.6667, 0.3333, 0.18], ["N", 0.8333, 0.6667, 0.18], ["N", 0.8333, 0.1667, 0.18], ["Ga", 0.0, 0.5, 0.2218], ["Ga", 0.1667, 0.8333, 0.2218], ["Ga", 0.0, 0.0, 0.2218], ["Ga", 0.1667, 0.3333, 0.2218], ["Ga", 0.3333, 0.6667, 0.2218], ["Ga", 0.3333, 0.1667, 0.2218], ["Ga", 0.5, 0.5, 0.2218], ["Ga", 0.6667, 0.8333, 0.2218], ["Ga", 0.5, 0.0, 0.2218], ["Ga", 0.6667, 0.3333, 0.2218], ["Ga", 0.8333, 0.6667, 0.2218], ["Ga", 0.8333, 0.1667, 0.2218], ["N", 0.1667, 0.6667, 0.2355], ["N", 0.3333, 1.0, 0.2355], ["N", 0.1667, 0.1667, 0.2355], ["N", 0.3333, 0.5, 0.2355], ["N", 0.5, 0.8333, 0.2355], ["N", 0.5, 0.3333, 0.2355], ["N", 0.6667, 0.6667, 0.2355], ["N", 0.8333, 1.0, 0.2355], ["N", 0.6667, 0.1667, 0.2355], ["N", 0.8333, 0.5, 0.2355], ["N", 0.0, 0.8333, 0.2355], ["N", 1.0, 0.3333, 0.2355], ["H", 0.3333, 1.0, 0.2572], ["H", 0.1667, 0.1667, 0.2572], ["H", 0.3333, 0.5, 0.2572], ["H", 0.5, 0.8333, 0.2572], ["H", 0.6667, 0.6667, 0.2572], ["H", 0.6667, 0.1667, 0.2572], ["H", 0.8333, 0.5, 0.2572], ["H", 0.0, 0.8333, 0.2572], ["H", 1.0, 0.3333, 0.2572], ["O", 0.8059, 0.2088, 0.8349], ["O", 0.0047, 0.0053, 0.9584], ["O", 0.9597, 0.9367, 0.6386], ["O", 0.0925, 0.2738, 0.6337], ["O", 0.6621, 0.5128, 0.8747], ["O", 0.4242, 0.8449, 0.893], ["P", 0.8829, 0.5875, 0.7577], ["P", 0.2672, 0.0321, 0.6578], ["O", 0.615, 0.7686, 0.7764], ["O", 0.9586, 0.6628, 0.8768], ["O", 0.6646, 0.0321, 0.9181], ["O", 0.7562, 0.3169, 0.6326], ["O", 0.2772, 0.4346, 0.9211], ["O", 0.2616, 0.6284, 0.6993], ["P", 0.1554, 0.8333, 0.7462], ["O", 0.4713, 0.9781, 0.7325], ["P", 0.4627, 0.2537, 0.7538], ["P", 0.1774, 0.3078, 0.815], ["O", 0.7778, 0.1024, 0.6327], ["O", 0.0823, 0.1834, 0.9174], ["O", 0.2993, 0.1507, 0.6364], ["O", 0.2778, 0.8656, 0.7695], ["O", 0.5713, 0.3507, 0.6629], ["Al", 0.8115, 0.5111, 0.8859], ["P", 0.1812, 0.6824, 0.9516], ["O", 0.4513, 0.7407, 0.8254], ["O", 0.8023, 0.1441, 0.9617], ["P", 0.6231, 0.6009, 0.8558], ["Al", 0.376, 0.8062, 0.7123], ["O", 0.757, 0.3691, 0.7025], ["O", 0.1934, 0.4097, 0.7289], ["O", 0.08, 0.7247, 0.8279], ["O", 0.5021, 0.5055, 0.6387], ["P", 0.1586, 0.4826, 0.7063], ["O", 0.8252, 0.6367, 0.7342], ["O", 0.6541, 0.3803, 0.9644], ["P", 0.5417, 0.6989, 0.7486], ["O", 0.3738, 0.3806, 0.9721], ["O", 0.9016, 0.8303, 0.6869], ["Al", 0.5771, 0.8549, 0.8029], ["O", 0.1882, 0.6906, 0.9179], ["O", 0.5365, 0.012, 0.9627], ["O", 0.8159, 0.6473, 0.962], ["O", 0.6527, 0.7481, 0.7253], ["O", 0.8935, 0.0569, 0.8579], ["O", 0.1988, 0.3716, 0.785], ["O", 0.568, 0.3684, 0.7733], ["O", 0.1532, 0.4013, 0.678], ["Al", 0.531, 0.026, 0.897], ["O", 0.3313, 0.1101, 0.9616], ["O", 0.6594, 0.315, 0.8263], ["O", 0.4096, 0.0551, 0.9149], ["O", 0.1436, 0.0141, 0.6771], ["P", 0.8542, 0.3537, 0.7227], ["O", 0.4672, 0.5392, 0.7524], ["Al", 0.6643, 0.4503, 0.8039], ["O", 0.8401, 0.2205, 0.7309], ["P", 0.865, 0.1068, 0.8298], ["P", 0.7143, 0.5132, 0.9459], ["O", 0.4303, 0.736, 0.741], ["O", 0.6527, 0.1448, 0.674], ["O", 0.3841, 0.262, 0.918], ["P", 0.0385, 0.0336, 0.927], ["O", 0.8584, 0.4376, 0.7516], ["O", 0.7552, 0.9852, 0.813], ["O", 0.0669, 0.4891, 0.636], ["P", 0.4349, 0.9789, 0.7635], ["O", 0.5244, 0.9656, 0.7859], ["O", 0.0441, 0.5553, 0.961], ["O", 0.0451, 0.68, 0.7591], ["O", 0.2387, 0.2207, 0.8217], ["O", 0.3275, 0.2559, 0.7523], ["O", 0.0273, 0.3785, 0.9126], ["O", 0.1009, 0.3213, 0.9605], ["O", 0.822, 0.5754, 0.7871], ["O", 0.3085, 0.6735, 0.9621], ["O", 0.2088, 0.833, 0.8748], ["O", 0.6677, 0.8806, 0.9597], ["O", 0.6159, 0.8204, 0.6392], ["P", 0.0559, 0.3639, 0.6519], ["O", 0.4887, 0.9575, 0.6346], ["P", 0.4862, 0.8297, 0.6489], ["O", 0.2127, 0.8926, 0.6411], ["O", 0.2094, 0.4293, 0.8354], ["Al", 0.7649, 0.7084, 0.7072], ["Al", 0.5657, 0.2317, 0.6893], ["O", 0.9099, 0.2888, 0.6666], ["P", 0.1195, 0.3427, 0.928], ["O", 0.6233, 0.5564, 0.8246], ["Al", 0.8917, 0.9042, 0.8702], ["P", 0.0628, 0.7731, 0.8557], ["P", 0.6685, 0.0161, 0.9506], ["Al", 0.3494, 0.5957, 0.8456], ["O", 0.1868, 0.8172, 0.9616], ["O", 0.2132, 0.8084, 0.7188], ["O", 0.4349, 0.118, 0.7705], ["P", 0.3315, 0.1164, 0.9294], ["O", 0.3901, 0.0773, 0.6777], ["O", 0.9582, 0.083, 0.6814], ["O", 0.1716, 0.0187, 0.9197], ["O", 0.5144, 0.2509, 0.7244], ["O", 0.3545, 0.6955, 0.6381], ["O", 0.1011, 0.9289, 0.7468], ["O", 0.7335, 0.757, 0.8601], ["Al", 0.298, 0.3963, 0.7551], ["P", 0.9815, 0.9715, 0.6712], ["O", 0.7547, 0.5701, 0.6367], ["O", 0.6483, 0.5828, 0.6836], ["P", 0.7613, 0.2056, 0.6513], ["O", 0.4815, 0.8453, 0.6809], ["O", 0.0126, 0.4684, 0.711], ["P", 0.707, 0.2532, 0.8499], ["O", 0.0347, 0.896, 0.8569], ["O", 0.7943, 0.4926, 0.9221], ["O", 0.2452, 0.6231, 0.8713], ["O", 0.4781, 0.5718, 0.8641], ["O", 0.5898, 0.1244, 0.8649], ["Al", 0.4108, 0.4136, 0.9357], ["O", 0.001, 0.2039, 0.8138], ["P", 0.2697, 0.7464, 0.8886], ["O", 0.7987, 0.3607, 0.8716], ["O", 0.9227, 0.9313, 0.9077], ["O", 0.5922, 0.5311, 0.935], ["P", 0.6212, 0.5034, 0.6558]]}, "structure_after_r2scan": {"lattice_angstrom": [[9.567, 5.524, 0.0], [-9.567, 5.524, 0.0], [0.0, 0.0, 46.837]], "sites_fractional": [["Ga", 0.0027, 0.4949, 0.5987], ["Ga", 0.1716, 0.8379, 0.6021], ["Ga", 0.9957, 0.9908, 0.6013], ["Ga", 0.1591, 0.3224, 0.5963], ["Ga", 0.3327, 0.6643, 0.5994], ["Ga", 0.3323, 0.1629, 0.5982], ["Ga", 0.4988, 0.4975, 0.6001], ["Ga", 0.6617, 0.8296, 0.6003], ["Ga", 0.4974, 0.9908, 0.5963], ["Ga", 0.6744, 0.3277, 0.5985], ["Ga", 0.8247, 0.6552, 0.6011], ["Ga", 0.8274, 0.1554, 0.5949], ["N", 0.1669, 0.6681, 0.5869], ["N", 0.3331, 0.9978, 0.5848], ["N", 0.1619, 0.1572, 0.585], ["N", 0.3291, 0.4933, 0.5866], ["N", 0.498, 0.8252, 0.5833], ["N", 0.5042, 0.3311, 0.587], ["N", 0.6648, 0.6645, 0.5862], ["N", 0.8321, 0.9895, 0.5851], ["N", 0.6611, 0.1585, 0.5832], ["N", 0.8374, 0.4977, 0.5855], ["N", 0.9974, 0.8235, 0.5878], ["N", 0.9942, 0.3269, 0.5837], ["Ga", 0.1672, 0.6683, 0.5445], ["Ga", 0.3328, 0.9992, 0.5435], ["Ga", 0.1652, 0.1643, 0.5435], ["Ga", 0.3335, 0.5001, 0.5441], ["Ga", 0.5004, 0.8322, 0.5429], ["Ga", 0.5009, 0.3332, 0.5443], ["Ga", 0.6671, 0.6673, 0.5444], ["Ga", 0.8332, 0.9972, 0.5436], ["Ga", 0.6653, 0.1658, 0.5425], ["Ga", 0.8345, 0.5006, 0.5439], ["Ga", 0.9998, 0.8315, 0.5452], ["Ga", 0.9991, 0.3332, 0.5427], ["N", 0.0, 0.5, 0.5299], ["N", 0.1667, 0.8333, 0.5299], ["N", 0.0, 0.0, 0.5299], ["N", 0.1667, 0.3333, 0.5299], ["N", 0.3333, 0.6667, 0.5299], ["N", 0.3333, 0.1667, 0.5299], ["N", 0.5, 0.5, 0.5299], ["N", 0.6667, 0.8333, 0.5299], ["N", 0.5, 0.0, 0.5299], ["N", 0.6667, 0.3333, 0.5299], ["N", 0.8333, 0.6667, 0.5299], ["N", 0.8333, 0.1667, 0.5299], ["Ga", 0.0, 0.5, 0.4881], ["Ga", 0.1667, 0.8333, 0.4881], ["Ga", 0.0, 0.0, 0.4881], ["Ga", 0.1667, 0.3333, 0.4881], ["Ga", 0.3333, 0.6667, 0.4881], ["Ga", 0.3333, 0.1667, 0.4881], ["Ga", 0.5, 0.5, 0.4881], ["Ga", 0.6667, 0.8333, 0.4881], ["Ga", 0.5, 0.0, 0.4881], ["Ga", 0.6667, 0.3333, 0.4881], ["Ga", 0.8333, 0.6667, 0.4881], ["Ga", 0.8333, 0.1667, 0.4881], ["N", 0.1667, 0.6667, 0.4745], ["N", 0.3333, 1.0, 0.4745], ["N", 0.1667, 0.1667, 0.4745], ["N", 0.3333, 0.5, 0.4745], ["N", 0.5, 0.8333, 0.4745], ["N", 0.5, 0.3333, 0.4745], ["N", 0.6667, 0.6667, 0.4745], ["N", 0.8333, 1.0, 0.4745], ["N", 0.6667, 0.1667, 0.4745], ["N", 0.8333, 0.5, 0.4745], ["N", 0.0, 0.8333, 0.4745], ["N", 1.0, 0.3333, 0.4745], ["Ga", 0.1667, 0.6667, 0.4327], ["Ga", 0.3333, 1.0, 0.4327], ["Ga", 0.1667, 0.1667, 0.4327], ["Ga", 0.3333, 0.5, 0.4327], ["Ga", 0.5, 0.8333, 0.4327], ["Ga", 0.5, 0.3333, 0.4327], ["Ga", 0.6667, 0.6667, 0.4327], ["Ga", 0.8333, 1.0, 0.4327], ["Ga", 0.6667, 0.1667, 0.4327], ["Ga", 0.8333, 0.5, 0.4327], ["Ga", 0.0, 0.8333, 0.4327], ["Ga", 1.0, 0.3333, 0.4327], ["N", 0.0, 0.5, 0.419], ["N", 0.1667, 0.8333, 0.419], ["N", 0.0, 0.0, 0.419], ["N", 0.1667, 0.3333, 0.419], ["N", 0.3333, 0.6667, 0.419], ["N", 0.3333, 0.1667, 0.419], ["N", 0.5, 0.5, 0.419], ["N", 0.6667, 0.8333, 0.419], ["N", 0.5, 0.0, 0.419], ["N", 0.6667, 0.3333, 0.419], ["N", 0.8333, 0.6667, 0.419], ["N", 0.8333, 0.1667, 0.419], ["Ga", 0.0, 0.5, 0.3772], ["Ga", 0.1667, 0.8333, 0.3772], ["Ga", 0.0, 0.0, 0.3772], ["Ga", 0.1667, 0.3333, 0.3772], ["Ga", 0.3333, 0.6667, 0.3772], ["Ga", 0.3333, 0.1667, 0.3772], ["Ga", 0.5, 0.5, 0.3772], ["Ga", 0.6667, 0.8333, 0.3772], ["Ga", 0.5, 0.0, 0.3772], ["Ga", 0.6667, 0.3333, 0.3772], ["Ga", 0.8333, 0.6667, 0.3772], ["Ga", 0.8333, 0.1667, 0.3772], ["N", 0.1667, 0.6667, 0.3636], ["N", 0.3333, 1.0, 0.3636], ["N", 0.1667, 0.1667, 0.3636], ["N", 0.3333, 0.5, 0.3636], ["N", 0.5, 0.8333, 0.3636], ["N", 0.5, 0.3333, 0.3636], ["N", 0.6667, 0.6667, 0.3636], ["N", 0.8333, 1.0, 0.3636], ["N", 0.6667, 0.1667, 0.3636], ["N", 0.8333, 0.5, 0.3636], ["N", 0.0, 0.8333, 0.3636], ["N", 1.0, 0.3333, 0.3636], ["H", 0.3333, 1.0, 0.3418], ["H", 0.1667, 0.1667, 0.3418], ["H", 0.3333, 0.5, 0.3418], ["H", 0.5, 0.8333, 0.3418], ["H", 0.6667, 0.6667, 0.3418], ["H", 0.6667, 0.1667, 0.3418], ["H", 0.8333, 0.5, 0.3418], ["H", 0.0, 0.8333, 0.3418], ["H", 1.0, 0.3333, 0.3418], ["Ga", 0.0056, 0.5046, 0.0012], ["Ga", 0.17, 0.8371, 0.0009], ["Ga", 0.0037, 0.0048, 0.9987], ["Ga", 0.1792, 0.3409, 0.9962], ["Ga", 0.3339, 0.6721, 0.0023], ["Ga", 0.3399, 0.1746, 0.9986], ["Ga", 0.489, 0.492, 0.0015], ["Ga", 0.6671, 0.8375, 0.9991], ["Ga", 0.5025, 0.0052, 0.001], ["Ga", 0.6703, 0.3419, 0.0012], ["Ga", 0.8328, 0.6685, 0.0014], ["Ga", 0.8377, 0.1715, 0.9997], ["N", 0.1681, 0.672, 0.0156], ["N", 0.3355, 0.0039, 0.0136], ["N", 0.1704, 0.1702, 0.0118], ["N", 0.3301, 0.5063, 0.0151], ["N", 0.5025, 0.8375, 0.0141], ["N", 0.5027, 0.3332, 0.0153], ["N", 0.6608, 0.6663, 0.0124], ["N", 0.8371, 0.0021, 0.013], ["N", 0.6707, 0.174, 0.0135], ["N", 0.839, 0.5051, 0.0143], ["N", 0.0014, 0.8375, 0.0127], ["N", 0.0039, 0.3363, 0.0129], ["Ga", 0.1668, 0.6671, 0.0563], ["Ga", 0.3339, 0.0009, 0.0552], ["Ga", 0.1676, 0.1679, 0.0543], ["Ga", 0.3316, 0.5, 0.0559], ["Ga", 0.5004, 0.8337, 0.0556], ["Ga", 0.4999, 0.3324, 0.0561], ["Ga", 0.6649, 0.6666, 0.0549], ["Ga", 0.8342, 0.0004, 0.0549], ["Ga", 0.6675, 0.1681, 0.0552], ["Ga", 0.8343, 0.5002, 0.0557], ["Ga", 0.0007, 0.8345, 0.0551], ["Ga", 0.0009, 0.3337, 0.0546], ["N", 0.0, 0.5, 0.0691], ["N", 0.1667, 0.8333, 0.0691], ["N", 0.0, 0.0, 0.0691], ["N", 0.1667, 0.3333, 0.0691], ["N", 0.3333, 0.6667, 0.0691], ["N", 0.3333, 0.1667, 0.0691], ["N", 0.5, 0.5, 0.0691], ["N", 0.6667, 0.8333, 0.0691], ["N", 0.5, 0.0, 0.0691], ["N", 0.6667, 0.3333, 0.0691], ["N", 0.8333, 0.6667, 0.0691], ["N", 0.8333, 0.1667, 0.0691], ["Ga", 0.0, 0.5, 0.1109], ["Ga", 0.1667, 0.8333, 0.1109], ["Ga", 0.0, 0.0, 0.1109], ["Ga", 0.1667, 0.3333, 0.1109], ["Ga", 0.3333, 0.6667, 0.1109], ["Ga", 0.3333, 0.1667, 0.1109], ["Ga", 0.5, 0.5, 0.1109], ["Ga", 0.6667, 0.8333, 0.1109], ["Ga", 0.5, 0.0, 0.1109], ["Ga", 0.6667, 0.3333, 0.1109], ["Ga", 0.8333, 0.6667, 0.1109], ["Ga", 0.8333, 0.1667, 0.1109], ["N", 0.1667, 0.6667, 0.1246], ["N", 0.3333, 1.0, 0.1246], ["N", 0.1667, 0.1667, 0.1246], ["N", 0.3333, 0.5, 0.1246], ["N", 0.5, 0.8333, 0.1246], ["N", 0.5, 0.3333, 0.1246], ["N", 0.6667, 0.6667, 0.1246], ["N", 0.8333, 1.0, 0.1246], ["N", 0.6667, 0.1667, 0.1246], ["N", 0.8333, 0.5, 0.1246], ["N", 0.0, 0.8333, 0.1246], ["N", 1.0, 0.3333, 0.1246], ["Ga", 0.1667, 0.6667, 0.1664], ["Ga", 0.3333, 1.0, 0.1664], ["Ga", 0.1667, 0.1667, 0.1664], ["Ga", 0.3333, 0.5, 0.1664], ["Ga", 0.5, 0.8333, 0.1664], ["Ga", 0.5, 0.3333, 0.1664], ["Ga", 0.6667, 0.6667, 0.1664], ["Ga", 0.8333, 1.0, 0.1664], ["Ga", 0.6667, 0.1667, 0.1664], ["Ga", 0.8333, 0.5, 0.1664], ["Ga", 0.0, 0.8333, 0.1664], ["Ga", 1.0, 0.3333, 0.1664], ["N", 0.0, 0.5, 0.18], ["N", 0.1667, 0.8333, 0.18], ["N", 0.0, 0.0, 0.18], ["N", 0.1667, 0.3333, 0.18], ["N", 0.3333, 0.6667, 0.18], ["N", 0.3333, 0.1667, 0.18], ["N", 0.5, 0.5, 0.18], ["N", 0.6667, 0.8333, 0.18], ["N", 0.5, 0.0, 0.18], ["N", 0.6667, 0.3333, 0.18], ["N", 0.8333, 0.6667, 0.18], ["N", 0.8333, 0.1667, 0.18], ["Ga", 0.0, 0.5, 0.2218], ["Ga", 0.1667, 0.8333, 0.2218], ["Ga", 0.0, 0.0, 0.2218], ["Ga", 0.1667, 0.3333, 0.2218], ["Ga", 0.3333, 0.6667, 0.2218], ["Ga", 0.3333, 0.1667, 0.2218], ["Ga", 0.5, 0.5, 0.2218], ["Ga", 0.6667, 0.8333, 0.2218], ["Ga", 0.5, 0.0, 0.2218], ["Ga", 0.6667, 0.3333, 0.2218], ["Ga", 0.8333, 0.6667, 0.2218], ["Ga", 0.8333, 0.1667, 0.2218], ["N", 0.1667, 0.6667, 0.2355], ["N", 0.3333, 1.0, 0.2355], ["N", 0.1667, 0.1667, 0.2355], ["N", 0.3333, 0.5, 0.2355], ["N", 0.5, 0.8333, 0.2355], ["N", 0.5, 0.3333, 0.2355], ["N", 0.6667, 0.6667, 0.2355], ["N", 0.8333, 1.0, 0.2355], ["N", 0.6667, 0.1667, 0.2355], ["N", 0.8333, 0.5, 0.2355], ["N", 0.0, 0.8333, 0.2355], ["N", 1.0, 0.3333, 0.2355], ["H", 0.3333, 1.0, 0.2572], ["H", 0.1667, 0.1667, 0.2572], ["H", 0.3333, 0.5, 0.2572], ["H", 0.5, 0.8333, 0.2572], ["H", 0.6667, 0.6667, 0.2572], ["H", 0.6667, 0.1667, 0.2572], ["H", 0.8333, 0.5, 0.2572], ["H", 0.0, 0.8333, 0.2572], ["H", 1.0, 0.3333, 0.2572], ["O", 0.8291, 0.2154, 0.8412], ["O", 0.0121, 0.999, 0.9583], ["O", 0.9606, 0.9314, 0.6388], ["O", 0.0962, 0.274, 0.634], ["O", 0.6507, 0.4969, 0.876], ["O", 0.409, 0.8345, 0.895], ["P", 0.885, 0.5778, 0.7582], ["P", 0.268, 0.0296, 0.658], ["O", 0.6132, 0.768, 0.7781], ["O", 0.9429, 0.6212, 0.8676], ["O", 0.6595, 0.0181, 0.9175], ["O", 0.7601, 0.3175, 0.6327], ["O", 0.2681, 0.4285, 0.9212], ["O", 0.2647, 0.6281, 0.6992], ["P", 0.1544, 0.8251, 0.7463], ["O", 0.4743, 0.9749, 0.7334], ["P", 0.4649, 0.251, 0.7541], ["P", 0.1761, 0.2975, 0.8155], ["O", 0.7822, 0.1036, 0.6328], ["O", 0.0824, 0.1732, 0.917], ["O", 0.2969, 0.1474, 0.6366], ["O", 0.2765, 0.8598, 0.7697], ["O", 0.5743, 0.3503, 0.6629], ["Al", 0.8017, 0.496, 0.8857], ["P", 0.1754, 0.6743, 0.952], ["O", 0.4478, 0.7342, 0.827], ["O", 0.7974, 0.1372, 0.961], ["P", 0.6165, 0.5855, 0.8563], ["Al", 0.3799, 0.8043, 0.7128], ["O", 0.7604, 0.3667, 0.7024], ["O", 0.1972, 0.4112, 0.7295], ["O", 0.1055, 0.7301, 0.825], ["O", 0.5056, 0.5066, 0.6393], ["P", 0.1622, 0.4829, 0.7067], ["O", 0.8246, 0.628, 0.7354], ["O", 0.6638, 0.3906, 0.9632], ["P", 0.5424, 0.6954, 0.7503], ["O", 0.3775, 0.3899, 0.9712], ["O", 0.9008, 0.8271, 0.6877], ["Al", 0.5723, 0.8519, 0.8047], ["O", 0.1756, 0.6718, 0.9185], ["O", 0.5324, 0.0032, 0.9622], ["O", 0.8132, 0.658, 0.9626], ["O", 0.6547, 0.7407, 0.7275], ["O", 0.8934, 0.0396, 0.8592], ["O", 0.1906, 0.3559, 0.7852], ["O", 0.571, 0.3622, 0.7741], ["O", 0.1559, 0.4001, 0.6784], ["Al", 0.5276, 0.0137, 0.8959], ["O", 0.3486, 0.1179, 0.9611], ["O", 0.6698, 0.3044, 0.8273], ["O", 0.4272, 0.0715, 0.9134], ["O", 0.1435, 0.0079, 0.6775], ["P", 0.8575, 0.3491, 0.7223], ["O", 0.4659, 0.5363, 0.7553], ["Al", 0.6694, 0.439, 0.8048], ["O", 0.846, 0.2161, 0.7294], ["P", 0.8663, 0.0991, 0.8323], ["P", 0.7189, 0.5257, 0.9453], ["O", 0.4322, 0.732, 0.7414], ["O", 0.6546, 0.1442, 0.6737], ["O", 0.3841, 0.2667, 0.9177], ["P", 0.0455, 0.0255, 0.9269], ["O", 0.8579, 0.4274, 0.7517], ["O", 0.7459, 0.9875, 0.8157], ["O", 0.0695, 0.4878, 0.6363], ["P", 0.4334, 0.9741, 0.7641], ["O", 0.5204, 0.9615, 0.7871], ["O", 0.0399, 0.547, 0.9619], ["O", 0.0476, 0.6689, 0.7583], ["O", 0.2455, 0.2182, 0.8224], ["O", 0.3307, 0.255, 0.7524], ["O", 0.0136, 0.3591, 0.9135], ["O", 0.0956, 0.3058, 0.9608], ["O", 0.8279, 0.5646, 0.7881], ["O", 0.3048, 0.6692, 0.9623], ["O", 0.1869, 0.8094, 0.8763], ["O", 0.6661, 0.8738, 0.9597], ["O", 0.6178, 0.8209, 0.6392], ["P", 0.0588, 0.3628, 0.6523], ["O", 0.4914, 0.9584, 0.6348], ["P", 0.4884, 0.8302, 0.6491], ["O", 0.2153, 0.8911, 0.6411], ["O", 0.2035, 0.4197, 0.8352], ["Al", 0.7673, 0.704, 0.7086], ["Al", 0.5696, 0.2321, 0.6894], ["O", 0.9126, 0.2877, 0.6669], ["P", 0.1118, 0.3293, 0.9282], ["O", 0.6266, 0.5442, 0.8253], ["Al", 0.8868, 0.8851, 0.8707], ["P", 0.0578, 0.7523, 0.8523], ["P", 0.6646, 0.0074, 0.9501], ["Al", 0.3433, 0.5849, 0.8457], ["O", 0.1806, 0.8101, 0.9613], ["O", 0.217, 0.8078, 0.7189], ["O", 0.4324, 0.1129, 0.7705], ["P", 0.3429, 0.1235, 0.9288], ["O", 0.3921, 0.077, 0.6777], ["O", 0.9608, 0.0807, 0.6809], ["O", 0.1832, 0.0181, 0.9201], ["O", 0.5178, 0.2499, 0.7247], ["O", 0.3566, 0.6962, 0.6382], ["O", 0.0929, 0.9144, 0.7474], ["O", 0.724, 0.7418, 0.8617], ["Al", 0.2969, 0.3922, 0.756], ["P", 0.9817, 0.9667, 0.6715], ["O", 0.7579, 0.5721, 0.6374], ["O", 0.6504, 0.581, 0.6844], ["P", 0.7648, 0.206, 0.6514], ["O", 0.4847, 0.8457, 0.6811], ["O", 0.0156, 0.468, 0.711], ["P", 0.7043, 0.2353, 0.8516], ["O", 0.018, 0.8663, 0.8548], ["O", 0.811, 0.5223, 0.9218], ["O", 0.2398, 0.6099, 0.8721], ["O", 0.4694, 0.5543, 0.8632], ["O", 0.5854, 0.0924, 0.8616], ["Al", 0.4111, 0.4193, 0.9349], ["O", 0.0007, 0.1864, 0.8152], ["P", 0.2573, 0.7307, 0.8893], ["O", 0.761, 0.3266, 0.8778], ["O", 0.9325, 0.9176, 0.9078], ["O", 0.5935, 0.5365, 0.934], ["P", 0.6244, 0.5036, 0.6564]]}, "definitions": "The barrier for holes is the channel's valence edge less the insulator's, and that for electrons is the insulator's conduction edge less the channel's. By our own rule, the glass's valence edge passes over one filled level for every 20 anions, which in oxides usually puts it 0.2 to 0.7 eV under the highest, and with nitrogen can put it further. Its conduction edge passes over up to as many empty levels that are spread over fewer than ten atoms.", "run_times": ["r²SCAN and HSE06 on the channel's crystal (4 atoms): 11 s on 16 vCPUs (Intel Xeon).", "melt, quench and vibrations of the glass with PET-MAD, 6 runs (115 atoms): 2,138 to 3,183 s each on 4 vCPUs (AMD EPYC).", "r²SCAN relaxation of the glass in the DFT code, 6 runs (115 atoms): 130 to 1,609 s each on 16 vCPUs (AMD EPYC, Intel Xeon).", "levels of the glass in the DFT code, once with HSE06 and twice with dielectric-dependent PBE0, 6 runs (115 atoms): 221 to 770 s each on 16 vCPUs (AMD EPYC, Intel Xeon).", "melt and quench of the insulator on the channel with PET-MAD, 10 runs (292 atoms): 754 to 2,223 s each on 16 vCPUs (AMD EPYC, Intel Xeon).", "r²SCAN relaxation of the stack in the DFT code, 10 runs (382 atoms): 511 to 1,239 s each on 16 vCPUs (AMD EPYC, Intel Xeon)."]}